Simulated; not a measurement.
{"fragment": "Si3H8", "formula": "Si3H8", "covered_by": "PF3*, 2 in the cell, or 1.8 a nm²", "face": "CoSi₂(111)", "about": "Part of a network of reactions for the thermal atomic layer deposition of CoSi2 on itself. The slab was cut from the crystal at rev-vdW-DF2's lattice (a = 5.349 Å), and is 10.7 Å thick, with its lowest 50% of atoms held and Si outermost. In rev-vdW-DF2 it had the lowest surface energy of 18 endings of 9 low-index faces that aren't polar, each in its smallest cell, at chemical potentials midway between those of the film's equilibria with its two neighbouring solids. In rev-vdW-DF2's tests of this slab with Cl, CO and an adatom, a finer k-mesh than the energies' moved an energy of adsorption by up to 0.02 eV (1.6%), a wider cell (where the site was the same) by 0.01 eV (1.2%), and more held layers by 0.09 eV (7.5%), where the percentages are of those energies' mean size.", "method": "Plane-wave PAW DFT in our DFT code. rev-vdW-DF2 made the structures and vibrations, from starts that learned potentials proposed, and r²SCAN+rVV10, optB88-vdW and RPBE are single points on those structures. optB88-vdW is close kin to rev-vdW-DF2, so their agreement shows little. RPBE has no dispersion, so it binds large fragments too weakly, to the slab and to each other. A star marks what is adsorbed. Energies are electronic, with no zero-point energy unless they say so. PET-MAD ran with D3 dispersion. The slab is Co36Si72, with its lowest 54 atoms held, in a cell of 1.12 nm² by 30 Å, with a dipole correction. Its k-mesh is 2×2 shifted for structures and 3×3 shifted for energies, which are extrapolated from a Gaussian smearing of 0.2 eV. Each energy had a search for lower electronic states. rev-vdW-DF2's also tested for a magnet, and the other methods have spin only where it found one. In a bond or a structure the slab's atoms are marked (s) and the layer's (l), and z is from the slab's highest atom under the layer alone. Atoms count as bonded within 1.22 times the sum of their covalent radii plus 0.1 Å, and hollows of different stacking aren't told apart. Wavenumbers are with the slab held still, so by the reduced mass the stretch of a bond to one of its atoms is too low, by up to about half where that atom is much the lighter. The layer is held still too, so the stretch of a heavy atom's bond to one of its light atoms can be several times too low. The layer's copies are spectators, and whatever the equation names is added to them. Every structure has that same count, which stay whole on the slab but are arranged anew, and its energy is taken against the layer alone, as its own search arranged it, which needn't be the lowest way. What is added can squeeze the spectators into the rest of a small cell, which can cost more than on a wide face at this coverage. Only a metal atom that is added, bare or in a complex, may bond to spectators, and not if one of its ligands is their like. Any other bond to one counts as another species, and so as another step. Whether such a layer would form, or last at a process's temperature, isn't tested here.", "the_layer_alone_in_rev-vdW-DF2": {"copies_by_their_bonds": {"P to 1 Co": 2}}, "known_errors": ["Against 9 binding energies of H, O and small molecules on Ru, Rh and Ir, derived from measurements, the mean absolute error was 0.33 eV (29% of the mean size) in rev-vdW-DF2, 0.49 (43%) in r²SCAN+rVV10, 0.33 (29%) in optB88-vdW and 0.29 (25%) in RPBE. In rev-vdW-DF2, all of them were too strong. RPBE's error is mostly that of NH₃ and two alkanes, which it binds too weakly or not at all. In rev-vdW-DF2, 7 differences between them of over 0.2 eV (0.61 on average) were 25% off, and 100% had the right sign. So rev-vdW-DF2 missed our pass mark (0.2 eV and 25%, with differences under 50% off and 85% right in sign). Trends between faces are barely tested. No measured case had a halogen, a precursor or a large ligand, or was on Mo or a compound.", "That check is of clean faces. Among spectators only two values were checked, water's binding among O on Ru and CO's barrier to burning among O on Rh (with 0.44 of a layer, against the measured 0.5), and the mean absolute error was 0.18 eV (20% of the mean size) in rev-vdW-DF2, 0.33 (37%) in r²SCAN+rVV10, 0.18 (21%) in optB88-vdW and 0.27 (30%) in RPBE. These are too few for a pass.", "A lower arrangement may exist. A fragment that is no step's reactant has seldom had such a start.", "Of 161 random states and tops on covered faces, a search twice as long from another seed found one lower by over 0.1 eV for 29 (18%), by 1.12 eV at most, and only a higher one for 25. It found one for 1 of the 2 that had none.", "In 14 random cases with no spin in the narrower cells, VASP's r²SCAN+rVV10 gave the saddles' heights over their two ends within 0.008 eV of this program's on average (1.0% of their mean size), and 0.04 eV at worst."], "search": "The learned potential PET-MAD relaxed 56 starts, and then 32 changes to the lowest. The starts brought the free molecule down onto the layer or into a hole in it, or took its poses from the clean face, so a lower form may lie behind a barrier. Another learned potential relaxed the lowest again. DFT relaxed 5 of the proposed structures.", "reaction": "Si3H8(g) → Si3H8*", "its_energy_eV": {"covered": {"rev-vdW-DF2": -0.61, "r²SCAN+rVV10": -0.58, "optB88-vdW": -0.76, "RPBE": 0.3, "range": "1.06 eV, 188% of their mean size (0.18 eV without RPBE)", "signs": "differ, but only by RPBE's"}, "clean": {"rev-vdW-DF2": -0.52, "r²SCAN+rVV10": -0.5, "optB88-vdW": -0.63, "RPBE": 0.28}}, "rise_from_the_clean_face_eV": {"rev-vdW-DF2": -0.09, "r²SCAN+rVV10": -0.08, "optB88-vdW": -0.13, "RPBE": 0.02, "range": "0.15 eV, of values near zero (0.05 eV without RPBE)", "signs": "too near zero to tell"}, "in_rev-vdW-DF2": {"bonded": "it lies clear of the slab", "bonded_on_the_clean_face": "no bond to the slab", "bonds_to_the_slab_Å": "none, and the nearest contact is 3.09 Å", "own_bonds_Å": {"Si1–H2": 1.5, "Si1–H3": 1.5, "Si1–H4": 1.49, "Si1–Si5": 2.35, "Si5–H6": 1.5, "Si5–H7": 1.5, "Si5–Si8": 2.35, "Si8–H9": 1.5, "Si8–H10": 1.5, "Si8–H11": 1.49}, "bader_charge_e": -0.03, "bader_charges_e": {"Si1": 1.93, "Si5": 1.27, "Si8": 1.93}, "work_function_eV": {"the_layer_alone": 5.28, "with_it": 5.21}, "wavenumbers_cm-1": "30 35 53 57 66 98 108 130 137 330 373 396 417 440 542 556 662 669 829 844 888 897 905 907 914 2106 2112 2115 2123 2139 2145 2161 2162", "to_the_nearest_spectators_Å": ["H4–F(l) 2.75", "Si8–F(l) 4.12"], "structure_Å": "Si1 0.00 0.00 3.54; H2 0.69 -0.36 4.82; H3 0.83 -0.53 2.41; H4 -0.06 1.49 3.44; Si5 -2.14 -0.99 3.56; H6 -2.99 -0.50 2.43; H7 -2.82 -0.60 4.84; Si8 -1.88 -3.32 3.54; H9 -1.01 -3.76 2.39; H10 -1.20 -3.73 4.81; H11 -3.19 -4.04 3.44; F(l) -1.33 3.78 2.60; F(l) -2.48 -7.29 2.59"}, "run_times": ["a search for a fragment's layers with the learned potential PET-MAD (144 atoms): 6,274 s on 16 vCPUs (AMD EPYC).", "anneals by molecular dynamics, and relaxations with a learned potential, and not DFT (116 atoms): 152 s on one shared H100.", "relaxations with a learned potential, and not DFT, 2 runs (116 to 127 atoms): 1 to 2 s each on one shared H100.", "rev-vdW-DF2 relaxation of a slab in our DFT code, 8 runs (116 to 127 atoms): 50 to 529 s each on 16 vCPUs (AMD EPYC, Intel Xeon).", "rev-vdW-DF2 single point on a slab in our DFT code, with a search for lower electronic states, 4 runs (116 to 127 atoms): 32 to 415 s each on 16 vCPUs (AMD EPYC).", "a search for a fragment's poses with the learned potential PET-MAD (119 atoms): 894 s on 16 vCPUs (AMD EPYC).", "a search for a fragment's poses among spectators with the learned potential PET-MAD (127 atoms): 823 s on 16 vCPUs (Intel Xeon).", "r²SCAN+rVV10 single point on a slab in our DFT code, with a search for lower electronic states, 2 runs (116 to 127 atoms): 213 to 388 s each on 16 vCPUs (AMD EPYC).", "optB88-vdW single point on a slab in our DFT code, with a search for lower electronic states, 2 runs (116 to 127 atoms): 61 to 81 s each on 16 vCPUs (AMD EPYC, Intel Xeon).", "RPBE single point on a slab in our DFT code, with a search for lower electronic states, 2 runs (116 to 127 atoms): 56 to 74 s each on 16 vCPUs (AMD EPYC).", "rev-vdW-DF2 force constants of an adsorbate by finite differences in our DFT code, 2 runs (127 atoms): 399 to 638 s each on 16 vCPUs (AMD EPYC)."]}